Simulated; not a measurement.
{"formula": "MgHgSe2", "space_group": "P3m1", "property": "electric field gradients and quadrupole couplings", "method": {"name": "r²SCAN+rVV10", "program": "dft", "known_error": "These runs use's own PAW data, which differ from the ground state's."}, "notes": ["The gradients are for atoms at rest. Vzz is the tensor's principal value of largest size. A coupling is the size of eQVzz/h, for the isotope's tabulated quadrupole moment Q (Stone, IAEA, INDC(NDS)-0833, 2021). A site's number counts its element's sites in the structure's order.", "Spin–orbit coupling is left out, which can move the gradients at and beside Hg. In our tests it moved some heavy elements' by next to nothing, and Bi's in Bi₂Se₃ by over half.", "We haven't compared a gradient at Hg with measurement, so the known error doesn't cover it.", "The remaining notes are on the crystal's structure and ground state.", "Without spin–orbit coupling, a narrow gap in r²SCAN+rVV10 of a compound of Sb, Te, Hg or Tl can be too wide as well as too narrow.", "With spin–orbit coupling a gap in r²SCAN+rVV10 is usually too narrow, so it needn't be nearer the real one than the gap without."], "caution": "The crystal's structure or ground state is in some doubt; see the notes after the results.", "structure": {"cell": {"a": 4.061, "c": 6.881}, "sites": [["Mg", "1a", 0, 0, 0], ["Hg", "1b", "1/3", "2/3", 0.4706], ["Se", "1b", "1/3", "2/3", 0.8377], ["Se", "1c", "2/3", "1/3", 0.2608]], "relaxed_in": "r²SCAN+rVV10", "starting_structure": "a calculated one from the Alexandria database"}, "values": {"sites": {"Mg": {"Vzz_1e21_V_per_m2": 1.1, "asymmetry": 0.0, "isotope": "25Mg", "quadrupole_coupling_size_MHz": 5.29, "highest_NQR_line_MHz": 1.59}, "Hg": {"Vzz_1e21_V_per_m2": -24.1, "asymmetry": 0.0, "Vzz_axis": "along c (towards a neighbouring Se)", "isotope": "201Hg", "quadrupole_coupling_size_MHz": 225, "highest_NQR_line_MHz": 113}, "Se1": {"Vzz_1e21_V_per_m2": 27.8, "asymmetry": 0.0}, "Se2": {"Vzz_1e21_V_per_m2": -1.56, "asymmetry": 0.0}}}, "ground_state": {"method": "r²SCAN+rVV10", "program": "dft", "energy_above_hull_meV_per_atom": 80, "magnetic_order": "none"}, "notes_on_the_results": {"notes": ["The remaining notes are on the crystal's structure and ground state.", "Another structure of this formula, one from Alexandria in space group Pmn2_1, lies 45 meV per atom below the crystal."]}, "run_times": {"this_property": ["r²SCAN+rVV10 single point with electric field gradients (4 atoms, 450 k-points): 20 s on 4 vCPUs (Intel Xeon)."]}}